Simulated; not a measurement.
{"formula": "Rb2FeGeF6", "space_group": "Immm", "property": "band gap", "method": {"name": "HSE06, without phonons or spin–orbit coupling", "program": "dft", "known_error": "In our tests on 44 magnetic insulators of 3d metals, HSE06 missed the measured gap, mostly an edge of absorption, by 0.7 eV on average, and was usually too wide."}, "notes": ["Whether the gap is direct is judged in the zone of the magnetic cell, which is twice as large as the crystal's primitive cell and folds its bands.", "Excitations within a partly filled d shell can absorb light far below this gap.", "The remaining notes are on the crystal's structure and ground state.", "r²SCAN+U can choose the wrong magnetic order, or give one to a crystal that really has none.", "With a U, an order of the d orbitals can distort a crystal far more than it really does."], "values": {"band_gap_eV": 4.02, "gap_type": "indirect, but nearly direct", "least_direct_gap_eV": 4.03, "sizes_of_the_largest_moments_within_atomic_spheres_μB": {"Fe": 3.48}}, "structure": {"cell": {"a": 6.015, "b": 6.119, "c": 8.643}, "sites": [["Rb", "4i", 0, 0, 0.248], ["Fe", "2b", 0, 0.5, 0.5], ["Ge", "2d", 0.5, 0, 0.5], ["F", "4j", 0.5, 0, 0.2445], ["F", "8n", 0.2624, 0.2426, 0]], "relaxed_in": "r²SCAN+U (U = 2.5 eV on Fe)", "starting_structure": "a calculated one from the Alexandria database"}, "ground_state": {"method": "r²SCAN+U", "program": "dft", "energy_above_hull_meV_per_atom": 146, "band_gap_eV": 3.31, "magnetic_order": "antiferromagnetic"}, "notes_on_the_results": {"notes": ["The remaining notes are on the crystal's structure and ground state.", "The crystal's relaxation began in space group Fm-3m with 10 atoms in the primitive cell, and didn't keep that symmetry."]}, "run_times": {"this_property": ["HSE06 single point with band energies (20 atoms, 18 k-points, bands at 6 k-points, spin-polarised): 33 s on 16 vCPUs (Intel Xeon)."]}}